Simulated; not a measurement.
{"formula": "RuAgZn2", "space_group": "P4/mmm", "property": "optical response and colour of a metal", "method": {"name": "r²SCAN", "program": "dft", "known_error": "In our tests on 21 metals, its reflectance near 633 nm missed the measured one by 4 percentage points in the median, but by 19 to 28 in copper, TiN and AuAl₂, and in an earlier test by 38 in VN."}, "notes": ["The spectrum is that of independent particles, without local fields or spin–orbit coupling. The free electrons' damping isn't calculated, but taken as 0.1 eV. The transitions between bands are smeared by 0.1 eV, and their lifetimes, which would smooth peaks and dips, are left out.", "A reflectance is a flat surface's at normal incidence, and the colour is that of its mirror reflection in daylight. They and ε are means over polarisations. The film is free-standing and has that mean ε, and the sunlight is AM1.5G. The sphere is far smaller than the wavelength, and a value for a range is a mean over photon energy. The dip is the lowest clear local minimum from 390 to 750 nm, and its place is only rough.", "r²SCAN puts the filled d bands of Ag too high, so any transitions from them begin too low, in a true metal by some tenths of an eV.", "The lowest plasmon is taken as the first energy at which ε₁ rises through zero with an ε₂ under 2, or under 5 if that zero is sharp. The strongest peak of energy loss can lie far higher. Over 8 eV ε₁ often grazes zero, so the plasmon can be many eV wide, and another zero could have counted. Its energy hasn't been tested against measurement."], "values": {"unscreened_plasma_energy_of_free_electrons_eV": 4.67, "least_unscreened_plasma_energy_over_polarisations_eV": 3.98, "polarisation_of_plasmon_and_onset": "across c", "lowest_plasmon_eV": 13.15, "interband_onset_eV": null, "reflectance_percent": {"450 nm": 43, "550 nm": 44, "633 nm": 52, "650 nm": 53}, "permittivity_at_633_nm": {"ε1": 2.3, "ε2": 15}, "dip_in_reflectance": {"wavelength_nm": 450, "reflectance_percent": 43}, "interband_ε2": {"0.5 eV": 6.9, "0.75 eV": 9.7, "1 eV": 16, "1.25 eV": 21, "1.5 eV": 22, "2 eV": 14, "3 eV": 18, "5 eV": 5.8}, "colour_CIELAB": {"L*": 73, "a*": 5, "b*": 3, "C*": 5}, "sunlight_absorbed_by_an_opaque_piece_percent": 48, "daylight_through_a_10_nm_film_percent": 32, "width_of_hyperbolic_range_eV": 0.0, "absorption_of_a_small_sphere_in_water_um2_per_um3": {"400 to 700 nm": 15, "700 to 1350 nm": 5.0}, "mean_interband_ε2_from_800_to_2500_nm": 16}, "structure": {"cell": {"a": 4.16, "c": 3.272}, "sites": [["Ru", "1a", 0, 0, 0], ["Ag", "1c", 0.5, 0.5, 0], ["Zn", "2e", 0, 0.5, 0.5]], "relaxed_in": "r²SCAN", "starting_structure": "a calculated one from the Alexandria database"}, "ground_state": {"method": "r²SCAN", "program": "dft", "energy_above_hull_meV_per_atom": 62, "magnetic_order": "none"}, "notes_on_the_results": {"notes": ["The free electrons' plasma energy is 4.67 eV (5.0 across c and 4.0 along c). The plasmon is given for light polarised across c, where the crystal conducts best. That polarisation's ε₁ first rises through zero at 0.91 eV, but with an ε₂ of 23 that is too damped to count as a plasmon. The lowest zero that is sharp, or has little loss, is the plasmon at 13.15 eV. By axis, the lowest plasmons are: none under 8 eV (a zero at 0.91 eV is too damped) across c and 5.26 eV (a zero at 0.85 eV is too damped) along c.", "Up to 8 eV, the mean ε₂ of the transitions between bands has local peaks of 23 at 1.4 eV, 19 at 3.0 eV and 8.3 at 6.7 eV. For light polarised across c, the ε₂ of the transitions between bands is already over 1 at 0.3 eV, the lowest energy that is looked at, so no onset is given. A clear window, in which it stays under 1 just above the plasmon, is looked for only where the plasmon lies under 5 eV.", "At 633 nm, by axis, ε is −4.1 + 13i across c and 15 + 18i along c. Depending on the polarisation, it reflects 54% across c and 47% along c, a contrast of 7 points.", "The absorption of a small sphere of it in water has no strong, clear peak between 0.5 and 5 eV, but rises to 84 μm² per μm³ by 5 eV. The sphere's plasmon needs ε₁ near −3.5 and a small ε₂.", "From 3.09 eV to 4.28 eV, ε₁ is negative for one polarisation and positive for another, and that is the widest of several such stretches. But to count as hyperbolic it has to be larger in size than ε₂ in both, and no such range is 0.05 eV wide. Within that stretch it comes nearest at 3.31 eV, where ε is 3.3 + 11i across c and −7.2 + 25i along c."]}, "run_times": {"this_property": ["r²SCAN single point with independent-particle optics (4 atoms, 1,008 k-points, 252-point k-mesh for the optics, 55 bands, k·p interpolation between the k-points): 33 s on 4 vCPUs (AMD EPYC)."]}}